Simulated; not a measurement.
{"film": "amorphous In–Ga–Zn oxide (In:Ga:Zn = 1:2:1)", "defect": "one added H", "series": "Added H atoms in amorphous In–Ga–Zn oxide (In:Ga:Zn = 1:2:1), from site to site", "method": "Plane-wave PAW DFT in our DFT code, at the one k-point (¼, ¼, ¼) and at the film's own fixed lattice. r²SCAN found the structures, with the middle of a smooth cutoff at 330 eV in the searches and then at 540 eV. HSE06, DD-PBE0 and HISS are single points at those structures, at 510 eV. DD-PBE0 has 1/ε∞ = 0.287 of exact exchange, by the film's calculated ε∞, and HISS is a double range-separated hybrid. An even number of electrons was relaxed without spin, and then tested for a lower magnetic state in r²SCAN, but in the hybrids only at saddles with a narrow gap. \"HSE06, relaxed\" is no single point, but has each structure converged again in HSE06. At each charge DFT relaxed starting structures about the site, and for a full shell that stayed there a learned potential proposed more. The lowest form at the site was taken, which needn't be the lowest in the cell. Where hops were searched, it then settled, step by step, into any lower minimum that it reaches with its electrons kept, either over less than 0.2 eV or, if that minimum is no hop away, by a way no higher than its lowest hop. Values are for the settled form unless they say otherwise. H was searched throughout one sphere, of radius 3.5 Å about an O, so its forms lie at different places. At +1 it's a hydroxyl. At −1 it was searched as H⁻ on metal, and separately as a hydroxyl beside two electrons that metals trap within 4.2 Å of the H, and a level takes the lower of those in each method unless it says otherwise. That second search mostly began by drawing two metals together as the O between them made way. It had no learned potential, hops or settling, so how fast its form arises is unknown, and charge 0 wasn't started from it. A hop moves an O or H by over 1.5 Å to another site, or changes what an H is bonded to. It keeps any trapped electrons at every minimum and saddle on its way, and in r²SCAN has a barrier back of at least 0.15 eV. Its barrier is r²SCAN's highest saddle over the start, with no zero-point energy or correction for images. Where it has several, those within 0.1 eV of that one were tested too, and some lower ones, as where its prefactor is large. Its rate adds the waiting time over any of them that lengthens the wait by a quarter or more in some method. An untested one may still be the slowest. A rate is along that one way, and counts no time in any minimum but the start. A hop's end may fall further. A single hop may be undone, so these aren't the activation energies of diffusion. Climbing-image nudged elastic bands (NEBs) ran towards the likeliest neighbouring minima. A saddle was sought at each hump, and any that converged was relaxed down both sides, until saddles, or NEBs with no hump, joined the two ends, or a few rounds had run. The lowest hops found are given, with each sort of end in turn. Rates are from harmonic transition-state theory with quantum modes and no thermal expansion, times Skodje and Truhlar's tunnelling factor for a parabolic barrier. A prefactor is one saddle's rate divided by exp(−barrier/kT), so it includes the zero-point energy, which the barrier leaves out. Every method's rate has r²SCAN's prefactor, in which any other mode within 15 cm⁻¹ of zero counts as 15. The modes are the whole cell's, at the lower cutoff. Structures and charges are r²SCAN's. In, Ga and Zn count as bonded to O within 2.65, 2.35 and 2.5 Å, and to H within 2.45, 2.2 and 2.25. A bond to O is broken or made if it passes that by 0.15 Å on both sides. Coordinates are in Å from the O, the vacant site, the H or the middle of two H.", "film's_making": "The film is modelled by 8 cubic, periodic and stoichiometric cells of 171 atoms, with no surface and no hydrogen of their own. A learned potential cooled each from a melt, at 10 K/ps from 1,900 to 700 K, at no pressure. r²SCAN relaxed the cells to zero pressure, though a cube keeps a shear stress of about 1 GPa, and aged them: it put a vacancy (neutral, and +2) or a proton at each O, or a hydride beside each metal atom, relaxed, undid that and relaxed again, and kept any form that was over 0.04 eV lower with no O–O or metal–metal bond. A wider search can still find lower ones. A sputtered or ALD film isn't made so, and its structure may differ.", "known_errors": "At 34 sites r²SCAN's search was repeated with twice the effort and another seed. Of their 50 lowest barriers, 37 stayed within 0.05 eV. The rest moved by a median of 24%, and three several-fold, mostly as the defect began in another form. At the full cutoff and with opposite finite differences, 12 hops' r²SCAN prefactors moved by 0.08 of a decade (root mean square; 20%), but the harmonic approximation itself wasn't tested. Converged again in cells eight times as large, in r²SCAN at the lower cutoff, 61 barriers moved by 0.10 eV (root mean square; 12% of their mean), and most where the defect rearranges the film widely. Nine more had saddles whose filled level lay over r²SCAN's conduction edge or within 0.3 eV of it, and at least four of those ionised. Even with their electrons kept at the defect, the nine fell by 25% on average (17% in HSE06 at those structures), and two by over 75%. At the same structures, 31 r²SCAN barriers differed in VASP by 0.05 eV (root mean square; 6%). Against the RPA at the same structures, 36 barriers of defects with H were on average 12% lower in r²SCAN, and 7 to 8% in HSE06 and DD-PBE0, while HISS's scattered by 12%. For 24 of bare vacancies, the root mean square difference was 5% in HSE06 and DD-PBE0, 10% in r²SCAN and 14% in HISS. ", "lab_check": "We found no measurement of single hops in a film, or of H⁻'s, so only H⁺'s long-range diffusion was tested. For H⁺ in crystalline In₂O₃, HSE06's diffusivity at 450 °C was 6 times the measured one, within our bar of 30 times, but its activation energy was 44% (0.21 eV) too high, which misses our bar of 25%. In amorphous InGaZnO₄, HSE06's diffusivity (a geometric mean of eight cells) was off from four measured ones by a factor of 12 (from the logarithms' root mean square), within the bar of 30, being about 12 times too low at 100 °C and 19 times too high at 400. Its activation energy was 54% (0.44 eV) over the slope through those four, which misses the bar of 25%, and the other methods' were 46 to 68% over. The search was widened after the first comparison, in which HSE06 had a factor of 14 and 61%. The four are from one study, by way of a later paper's figure, of films rich in H whose ratio we took to be 1:1:1, and don't lie on one line: deuterium's slope up to 200 °C is 0.89 eV, and H's from 300 °C is 1.29. In crystalline ZnO, where we set no bar as measured slopes disagree, HSE06's diffusivity at 300 °C was about 85 times two measured ones, which traps may lower. Models of films' anneals and transistors' drift that were built on like calculations have missed their tests against measurements.", "cell": {"atoms": "In18 Ga36 Zn18 O99", "side_Å": 12.83, "film's_density_g/cm³": 5.66}, "site": "cell 3, site 125, an O that was chosen at random, apart from its cell's others", "charges": [{"charge": "+1", "start": {"hydrogen_is": "a hydroxyl", "hydrogen": [{"nearest_O_Å": 0.964, "next_O_Å": 2.61, "between_those_O_Å": 3.54, "nearest_O's_metals": "Zn at 1.92 Å (4 O), Zn at 1.99 Å (5 O)", "Bader_charge_e": 0.56}]}, "search": "17 relaxations at neighbouring places, 33 NEBs and 46 saddles", "hops": [{"hop": "the proton moves to another O", "saddles_on_the_way": 3, "H_moves_Å": [3.59], "film's_change": {"furthest_move": "Ga by 0.96 Å", "move_over_0.5_Å": "1 Ga", "bonds_broken": "1 Ga–O", "bonds_made": "1 In–O and 1 Ga–O"}, "saddle": {"its_unstable_mode_moves_most": "H", "hydrogen": [{"nearest_O_Å": 1.223, "next_O_Å": 1.23, "between_those_O_Å": 2.39, "nearest_O's_metals": "Ga at 1.87 Å (4 O), In at 2.18 Å (6 O), Zn at 2.21 Å (5 O)", "Bader_charge_e": 0.61}], "atoms_within_3.5_Å_of_the_moving_H_xyz": "H 0.00 0.00 0.00; O 1.07 -0.59 -0.02; O -0.98 0.50 0.54; Zn -0.12 -0.96 1.80; Zn -2.08 1.17 -0.93; Ga -0.38 2.15 1.34; O 0.72 2.52 -0.04; In 2.34 1.14 -0.40; O 1.53 0.87 -2.33; Ga 1.95 -2.01 -0.86; O -0.17 -2.87 1.48; O -1.94 -2.51 -0.71; Ga 0.04 0.53 -3.31; O 1.58 -0.55 2.92; O -1.38 1.63 -2.73", "imaginary_wavenumber_cm⁻¹": 931}, "end": {"hydrogen_is": "a hydroxyl", "hydrogen": [{"nearest_O_Å": 0.969, "next_O_Å": 2.13, "between_those_O_Å": 2.66, "nearest_O's_metals": "Ga at 1.90 Å (4 O), Zn at 2.24 Å (5 O), In at 2.28 Å (6 O)", "Bader_charge_e": 0.59}]}, "end_over_the_start_eV": {"r²SCAN": 0.28, "HSE06": 0.3, "DD-PBE0": 0.3, "HISS": 0.26, "HSE06, relaxed": 0.32}, "barrier_eV": {"r²SCAN": 0.67, "HSE06": 0.67, "DD-PBE0": 0.67, "HISS": 0.67, "HSE06, relaxed": 0.69}, "barrier's_range_across_methods": {"eV": 0.02, "percent_of_their_mean": 3}, "zero-point_change_eV": -0.09, "rates": {"100 °C": {"prefactor_THz": 13.0, "log10_of_the_rate_per_second": {"r²SCAN": 4.0, "HSE06": 4.1, "DD-PBE0": 4.0, "HISS": 4.1, "HSE06, relaxed": 3.8}, "range_in_decades": 0.3, "H's_rate_over_D's": 4.4}, "250 °C": {"prefactor_THz": 4.0, "log10_of_the_rate_per_second": {"r²SCAN": 6.1, "HSE06": 6.2, "DD-PBE0": 6.1, "HISS": 6.2, "HSE06, relaxed": 6.0}, "range_in_decades": 0.2, "H's_rate_over_D's": 3.0}, "400 °C": {"prefactor_THz": 2.2, "log10_of_the_rate_per_second": {"r²SCAN": 7.3, "HSE06": 7.3, "DD-PBE0": 7.3, "HISS": 7.3, "HSE06, relaxed": 7.2}, "range_in_decades": 0.2, "H's_rate_over_D's": 2.4}}}, {"hop": "the proton moves to another O", "saddles_on_the_way": 1, "H_moves_Å": [2.06], "film's_change": {"furthest_move": "Ga by 1.00 Å", "move_over_0.5_Å": "1 Ga and 1 Zn", "bonds_broken": "1 Ga–O and 1 Zn–O", "bonds_made": "1 In–O, 2 Ga–O and 1 Zn–O"}, "saddle": {"its_unstable_mode_moves_most": "H", "hydrogen": [{"nearest_O_Å": 1.241, "next_O_Å": 1.26, "between_those_O_Å": 2.49, "nearest_O's_metals": "Ga at 1.93 Å (4 O), Zn at 2.03 Å (4 O), Zn at 2.07 Å (4 O)", "Bader_charge_e": 0.61}], "atoms_within_3.5_Å_of_the_moving_H_xyz": "H 0.00 0.00 0.00; O 0.26 0.59 -1.06; O 0.03 -0.62 1.10; Zn 1.73 -0.81 -0.93; Zn -1.25 0.66 1.97; Ga 1.10 2.29 -0.73; Zn 1.81 -0.70 2.06; Zn -0.25 -2.55 1.35; O -2.72 1.11 0.77; O 1.85 2.24 0.90; O 1.37 -2.68 -0.63; Zn -0.44 1.20 -2.91; O 3.13 -0.32 0.56; Ga -3.47 -0.15 -0.38", "imaginary_wavenumber_cm⁻¹": 1173}, "end": {"hydrogen_is": "a hydroxyl", "hydrogen": [{"nearest_O_Å": 0.973, "next_O_Å": 2.36, "between_those_O_Å": 3.21, "nearest_O's_metals": "Zn at 2.02 Å (4 O), Zn at 2.07 Å (4 O), Zn at 2.07 Å (4 O)", "Bader_charge_e": 0.58}]}, "end_over_the_start_eV": {"r²SCAN": 0.51, "HSE06": 0.55, "DD-PBE0": 0.55, "HISS": 0.54}, "barrier_eV": {"r²SCAN": 0.96, "HSE06": 0.99, "DD-PBE0": 1.0, "HISS": 1.01, "HSE06, relaxed": 1.0}, "barrier's_range_across_methods": {"eV": 0.05, "percent_of_their_mean": 5}, "zero-point_change_eV": -0.09, "rates": {"100 °C": {"prefactor_THz": 40.0, "log10_of_the_rate_per_second": {"r²SCAN": 0.6, "HSE06": 0.2, "DD-PBE0": 0.0, "HISS": 0.0, "HSE06, relaxed": 0.1}, "range_in_decades": 0.6, "H's_rate_over_D's": 6.7}, "250 °C": {"prefactor_THz": 8.9, "log10_of_the_rate_per_second": {"r²SCAN": 3.7, "HSE06": 3.4, "DD-PBE0": 3.3, "HISS": 3.3, "HSE06, relaxed": 3.3}, "range_in_decades": 0.4, "H's_rate_over_D's": 3.6}, "400 °C": {"prefactor_THz": 4.3, "log10_of_the_rate_per_second": {"r²SCAN": 5.5, "HSE06": 5.2, "DD-PBE0": 5.1, "HISS": 5.1, "HSE06, relaxed": 5.1}, "range_in_decades": 0.3, "H's_rate_over_D's": 2.7}}, "notes": ["At the end, relaxing in HSE06 led to another structure, with a move of 0.9 Å, so that has no value."]}, {"hop": "the proton moves to another O", "saddles_on_the_way": 2, "H_moves_Å": [2.36], "film's_change": {"furthest_move": "Zn by 1.61 Å", "move_over_0.5_Å": "1 Zn and 1 Ga", "bonds_broken": "1 Ga–O and 2 Zn–O", "bonds_made": "1 In–O, 3 Ga–O and 2 Zn–O"}, "saddle": {"its_unstable_mode_moves_most": "H", "hydrogen": [{"nearest_O_Å": 1.196, "next_O_Å": 1.31, "between_those_O_Å": 2.49, "nearest_O's_metals": "Ga at 1.91 Å (4 O), Zn at 2.01 Å (5 O), Zn at 2.22 Å (5 O)", "Bader_charge_e": 0.62}], "atoms_within_3.5_Å_of_the_moving_H_xyz": "H 0.00 0.00 0.00; O 1.02 0.11 0.62; O -0.94 -0.30 -0.87; Zn 2.10 0.43 -1.05; Ga -1.10 -2.10 -0.60; O -1.51 2.37 0.01; Ga 1.76 1.65 1.48; O 0.57 -2.95 -0.45; In -2.83 0.91 -0.77; O -1.90 -2.24 1.05; Zn 2.30 -1.35 1.69; O 1.18 1.18 -2.71; Ga -2.58 -0.84 2.11", "imaginary_wavenumber_cm⁻¹": 1026}, "end": {"hydrogen_is": "a hydroxyl", "hydrogen": [{"nearest_O_Å": 0.98, "next_O_Å": 2.07, "between_those_O_Å": 2.97, "nearest_O's_metals": "Ga at 1.87 Å (4 O), In at 2.34 Å (6 O)", "Bader_charge_e": 0.61}]}, "end_over_the_start_eV": {"r²SCAN": 0.59, "HSE06": 0.62, "DD-PBE0": 0.62, "HISS": 0.69, "HSE06, relaxed": 0.64}, "barrier_eV": {"r²SCAN": 1.06, "HSE06": 1.15, "DD-PBE0": 1.19, "HISS": 1.37, "HSE06, relaxed": 1.16}, "barrier's_range_across_methods": {"eV": 0.31, "percent_of_their_mean": 26}, "zero-point_change_eV": -0.15, "rates": {"100 °C": {"prefactor_THz": 240.0, "log10_of_the_rate_per_second": {"r²SCAN": 0.1, "HSE06": -1.1, "DD-PBE0": -1.7, "HISS": -4.1, "HSE06, relaxed": -1.3}, "range_in_decades": 4.2, "H's_rate_over_D's": 5.5}, "250 °C": {"prefactor_THz": 46.0, "log10_of_the_rate_per_second": {"r²SCAN": 3.5, "HSE06": 2.6, "DD-PBE0": 2.2, "HISS": 0.5, "HSE06, relaxed": 2.5}, "range_in_decades": 3.0, "H's_rate_over_D's": 3.3}, "400 °C": {"prefactor_THz": 20.0, "log10_of_the_rate_per_second": {"r²SCAN": 5.4, "HSE06": 4.7, "DD-PBE0": 4.4, "HISS": 3.1, "HSE06, relaxed": 4.6}, "range_in_decades": 2.3, "H's_rate_over_D's": 2.6}}}]}, {"charge": "−1", "start": {"hydrogen_is": "H on metal", "hydrogen": [{"nearest_O_Å": 2.451, "its_metals": "Zn at 1.67 Å (3 O), Ga at 1.86 Å (5 O)", "Bader_charge_e": -0.49}]}, "search": "22 relaxations at neighbouring places, 12 NEBs and 17 saddles", "ionising": "It can give electrons to the conduction band, as it becomes a hydroxyl. In r²SCAN the lowest such way found has its top 1.23 eV over the start. That is only an upper bound, and has no rate, since the band lies well over its true edge at this k-point.", "hops": [{"hop": "H moves among the metals", "saddles_on_the_way": 1, "H_moves_Å": [3.33], "film's_change": {"furthest_move": "O by 1.09 Å", "move_over_0.5_Å": "1 O", "bonds_made": "1 Zn–O"}, "saddle": {"its_unstable_mode_moves_most": "H", "hydrogen": [{"nearest_O_Å": 2.36, "its_metals": "Zn at 1.54 Å (3 O)", "Bader_charge_e": -0.36}], "atoms_within_3.5_Å_of_the_moving_H_xyz": "H 0.00 0.00 0.00; Zn -1.42 -0.23 0.54; O -0.69 0.70 -2.14; Ga 0.61 -0.59 -2.25; O 1.65 1.26 1.39; O 2.17 -0.39 -1.37; O -0.77 -0.67 2.42; Ga 0.26 0.85 2.56; O 1.85 -1.92 1.15; In 2.90 -0.24 0.53; O -2.91 -1.16 -0.29; O 0.07 -2.37 -2.16; Ga 1.74 2.75 0.23; O -2.87 1.35 0.78; O 1.72 2.40 -1.55; Zn 0.51 -2.10 2.67", "imaginary_wavenumber_cm⁻¹": 226}, "end": {"hydrogen_is": "H on metal", "hydrogen": [{"nearest_O_Å": 2.367, "its_metals": "Zn at 1.64 Å (4 O), Ga at 1.89 Å (4 O)", "Bader_charge_e": -0.47}]}, "end_over_the_start_eV": {"r²SCAN": 0.52, "HSE06": 0.54, "DD-PBE0": 0.56, "HISS": 0.6}, "barrier_eV": {"r²SCAN": 0.76, "HSE06": 0.77, "DD-PBE0": 0.78, "HISS": 0.76, "HSE06, relaxed": 0.77}, "barrier's_range_across_methods": {"eV": 0.02, "percent_of_their_mean": 2}, "zero-point_change_eV": 0.0, "rates": {"100 °C": {"prefactor_THz": 7.5, "log10_of_the_rate_per_second": {"r²SCAN": 2.6, "HSE06": 2.4, "DD-PBE0": 2.4, "HISS": 2.6, "HSE06, relaxed": 2.4}, "range_in_decades": 0.2, "H's_rate_over_D's": 1.3}, "250 °C": {"prefactor_THz": 8.5, "log10_of_the_rate_per_second": {"r²SCAN": 5.6, "HSE06": 5.5, "DD-PBE0": 5.4, "HISS": 5.6, "HSE06, relaxed": 5.5}, "range_in_decades": 0.2, "H's_rate_over_D's": 1.2}, "400 °C": {"prefactor_THz": 9.2, "log10_of_the_rate_per_second": {"r²SCAN": 7.3, "HSE06": 7.2, "DD-PBE0": 7.1, "HISS": 7.3, "HSE06, relaxed": 7.2}, "range_in_decades": 0.1, "H's_rate_over_D's": 1.2}}, "notes": ["At the end, relaxing in HSE06 led to another structure, with a move of 0.8 Å, so that has no value."]}, {"hop": "H moves among the metals", "saddles_on_the_way": 1, "H_moves_Å": [3.84], "film's_change": {"furthest_move": "O by 1.03 Å", "move_over_0.5_Å": "3 O", "bonds_broken": "1 Ga–O", "bonds_made": "1 In–O and 1 Zn–O"}, "saddle": {"its_unstable_mode_moves_most": "H", "hydrogen": [{"nearest_O_Å": 2.366, "its_metals": "Zn at 1.68 Å (3 O)", "Bader_charge_e": -0.45}], "atoms_within_3.5_Å_of_the_moving_H_xyz": "H 0.00 0.00 0.00; Zn 1.13 -0.31 -1.19; O -1.11 1.87 -0.93; O 2.26 -0.76 0.31; Ga -1.55 -1.43 1.20; Ga -0.05 2.41 0.48; O -0.43 -1.19 -2.23; In -2.08 0.14 -1.65; O -0.94 -0.23 2.49; O -2.77 -0.54 0.20; O 1.52 2.10 1.30; Ga 2.85 0.88 0.84; O -1.06 -2.91 0.11; Ga -0.35 -2.90 -1.56; O -1.43 2.50 1.73", "imaginary_wavenumber_cm⁻¹": 304}, "end": {"hydrogen_is": "H on metal", "hydrogen": [{"nearest_O_Å": 2.262, "its_metals": "Ga at 1.56 Å (4 O)", "Bader_charge_e": -0.41}]}, "end_over_the_start_eV": {"r²SCAN": 0.06, "HSE06": 0.08, "DD-PBE0": 0.07, "HISS": 0.01}, "barrier_eV": {"r²SCAN": 1.43, "HSE06": 1.47, "DD-PBE0": 1.48, "HISS": 1.49, "HSE06, relaxed": 1.47}, "barrier's_range_across_methods": {"eV": 0.05, "percent_of_their_mean": 4}, "zero-point_change_eV": -0.02, "rates": {"100 °C": {"prefactor_THz": 39.0, "log10_of_the_rate_per_second": {"r²SCAN": -5.8, "HSE06": -6.3, "DD-PBE0": -6.4, "HISS": -6.5, "HSE06, relaxed": -6.3}, "range_in_decades": 0.7, "H's_rate_over_D's": 1.5}, "250 °C": {"prefactor_THz": 36.0, "log10_of_the_rate_per_second": {"r²SCAN": -0.3, "HSE06": -0.6, "DD-PBE0": -0.7, "HISS": -0.8, "HSE06, relaxed": -0.6}, "range_in_decades": 0.5, "H's_rate_over_D's": 1.3}, "400 °C": {"prefactor_THz": 35.0, "log10_of_the_rate_per_second": {"r²SCAN": 2.8, "HSE06": 2.5, "DD-PBE0": 2.5, "HISS": 2.4, "HSE06, relaxed": 2.5}, "range_in_decades": 0.4, "H's_rate_over_D's": 1.3}}, "notes": ["At the end, relaxing in HSE06 led to another structure, with a move of 0.6 Å, so that has no value."]}]}], "note_on_the_runs": "A run of rough relaxations has up to four, with the time of all and the steps of the longest.", "run_times": ["rough r²SCAN relaxations of a search, in our DFT code, 11 runs (172 atoms): 94 to 797 s each on 8 vCPUs (AMD EPYC, Intel Xeon).", "rough r²SCAN bands, with their saddles and descents, in our DFT code, 45 runs (172 atoms): 105 to 3,074 s each on 8 vCPUs (AMD EPYC, Intel Xeon).", "r²SCAN saddle search and single point, in our DFT code, 6 runs (172 atoms): 283 to 524 s each on 8 vCPUs (AMD EPYC, Intel Xeon).", "single points in HSE06, DD-PBE0, HISS, with the search for lower states, in our DFT code, 10 runs (172 atoms): 38 to 62 s each on one H200.", "HSE06 saddle search and single point, in our DFT code, 5 runs (172 atoms): 28 to 32 s each on one H200.", "r²SCAN relaxation and single point, in our DFT code, 5 runs (172 atoms): 232 to 254 s each on 8 vCPUs (AMD EPYC).", "HSE06 relaxation and single point, in our DFT code, 5 runs (172 atoms): 20 to 33 s each on one H200.", "the whole cell's rough r²SCAN force constants, by finite differences, in our DFT code, 7 runs (172 atoms): 175 to 222 s each on one H200."]}